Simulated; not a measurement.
{"property": "binding energies and charge levels of a defect pair", "host": "In₀.₅Ga₀.₅As, with In and Ga in alternate (001) planes (the real alloy is mostly random)", "formula": "InGaAs2", "space_group": "P-4m2", "defect": "Te on a site of As next to Te on a site of As", "symbol": "Te_As–Te_As", "method": "The defects' values and the gaps are calculated by DFT, and not measured. The main ones are the hybrid HSE06's, with r²SCAN's beside them where those were obtained. The program is the DFT code, a plane-wave PAW code, at 420 eV, with one mean-value k-point in each supercell. In every functional the cell is held at r²SCAN's lattice, and the host's sites and the distances between them are r²SCAN's. At each charge r²SCAN relaxed many starts in the small cell (sites, bonds made or broken, spins and random moves), and the best of those in the main cell. HSE06 then relaxed the best few at the charges that might be stable, with further starts where a carrier might settle on one atom. In the main cell the lowest states' energies add r²SCAN's change from that k-point to a 2×2×2 mesh. Charged cells have Kumagai and Oba's correction (Phys. Rev. B 89, 195205), by our own code, with the static permittivity. Band edges are the perfect crystal's in the same functional, a hybrid's from a coarse mesh plus r²SCAN's change to a fine one, and they aren't shifted to the measured gap. As a check of the size, r²SCAN's lowest structures were relaxed again in the large cell. There is no spin–orbit coupling, dispersion term or vibrational energy. Each run's spin is collinear and fixed. Open shells with no net spin were tried only on dangling bonds in a covalent crystal, or where some moments had turned over by themselves. Holes on separate anions were mostly tried only with parallel spins, so their net spin is undecided.", "known_error": "Against 60 measured levels of pairs, most of them in Si and none a deep one in an oxide, this method's HSE06 missed by 0.09 eV on average and by at most 0.42, so close levels or spins may be in the wrong order, and 14 of the 60 came out metastable or at or beyond a band's edge. Against 18 measured binding energies HSE06 missed by 0.21 eV on average and by at most 0.74, nearly always binding too strongly. Other functionals' values weren't checked against measurements. Levels in wide-gap oxides and nitrides are probably less sure, since they move with the share of exact exchange. The large cell moved about 95% of r²SCAN's levels and bindings by 0.09 eV or less, though it tends to move a layered host's further. Searching 61 defects again, with three times the random moves, found a lower state in HSE06 for 5 of them, by 0.2 to 0.5 eV, and at 7 of 183 stable charges.", "definitions": "The two parts are nearest neighbours of their kinds of site, and an interstitial lies beside its partner or on an atom beside it. A binding energy is the separate parts' energy less the pair's, so it's positive where they attract. At a fixed charge the parts share it in the cheapest way that their counted states allow, which may leave a hole (h⁺) or an electron (e⁻) to the crystal. At a given Fermi level each has its own stable charge, and electrons come and go at that level. A neutral defect is the lowest of its neutral state and its charged ones with their carriers given to the crystal, at the band's edge or self-trapped. Each charge has the lowest sites, shape and spin that were found for it, so a level may join states on unlike sites. Levels are thermodynamic. Stable charges, structures and unlabelled values are HSE06's. A level at or just beyond an edge is of a localised state, and may lie inside the real gap, above all where HSE06's is too narrow. Another functional's values are for the same charges, from its own valence band, and may lie outside its own gap. They're left out where no such state was obtained in it, or its lowest isn't counted. A state isn't counted if a carrier has over 30% of its weight spread on the far half of the atoms, so shallow, hydrogen-like levels are missing, and such a donor or acceptor shows as charged across the gap. Nor is one in which the host breaks down at an extreme charge, by joining its anions with more holes than the parts bring or by further atoms leaving their sites, though most that have a milder charge's shape do count, as do most pairs with v_O at +2. Such states weren't searched in full. A state's energy is its cell's less the perfect cell's, with its electrons exchanged at the valence band's top and no reservoir for its atoms. Its nearest atoms are in Å from its middle. An atom's moment is the spin in its share of the cell, which can be a neighbour's dangling bond's. A small v is a vacancy.", "notes_with_values_in_HSE06_unless_they_name_another_method": [], "band_gap_eV": {"HSE06": 0.63, "r2SCAN": 0.29}, "binding_energies": {"at_fixed_charge": [{"reaction": "Te_As(+1) + Te_As(+1) → Te_As–Te_As(+2)", "binding_eV": {"HSE06": -0.26, "r2SCAN": -0.25, "r2SCAN_in_the_large_cell": -0.24}}], "by_fermi_level_in_HSE06": [{"fermi_level": "the valence band's top", "reaction": "Te_As(+1) + Te_As(+1) → Te_As–Te_As(+2)", "binding_eV": {"HSE06": -0.26}}, {"fermi_level": "mid-gap", "reaction": "Te_As(+1) + Te_As(+1) → Te_As–Te_As(+2)", "binding_eV": {"HSE06": -0.26}}, {"fermi_level": "the conduction band's bottom", "reaction": "Te_As(+1) + Te_As(+1) → Te_As–Te_As(+2)", "binding_eV": {"HSE06": -0.26}}], "between_neutral_defects_in_HSE06": {"binding_eV": {"HSE06": -0.26}, "with_their_carriers_in_the_crystal": ["Te_As–Te_As(+2)", "Te_As(+1)"]}, "further_apart_in_r2SCAN": {"charge": 2, "about": "Some pairings beyond nearest neighbours, on the nearest pair's kinds of site, each relaxed once at its spin, with no search. A negative energy means that it's bound more strongly.", "pairings": [{"sites_apart_Å": 5.87, "energy_above_the_nearest_pair_eV": {"r2SCAN": -0.05}}, {"sites_apart_Å": 5.92, "energy_above_the_nearest_pair_eV": {"r2SCAN": -0.05}}]}}, "stable_charges_in_HSE06": [2], "charge_transition_levels": [], "parts_alone": {"Te_As": {"stable_charges_in_HSE06": [1], "charge_transition_levels": []}}, "states": [{"method": "HSE06, with r²SCAN's change to the finer mesh in its energy", "charge": 2, "stable_for_fermi_levels_eV": [0.0, 0.63], "net_spin_μB": 0, "structure": "One Te lies on a 4-fold site of As, with 2 Ga at 2.74 Å and 2 In at 2.82 to 2.85 Å. One Te lies on a 4-fold site of As, with 2 Ga at 2.74 Å and 2 In at 2.82 to 2.86 Å. Those two atoms are 4.18 Å apart.", "energy_eV": {"HSE06": -4254.874}, "of_which_Kumagai_Oba_correction_eV": 0.421, "nearest_atoms": ["Te 0.00 -2.09 0.00", "Te 0.00 2.09 0.00", "Ga 2.30 2.08 1.49", "Ga -2.30 -2.09 1.49", "Ga -2.30 2.08 1.49", "Ga 2.30 -2.09 1.49", "In 0.00 0.00 -1.89", "In 0.00 -4.35 -1.75", "In 0.00 4.35 -1.75"]}], "search": {"charges_tried": [0, 1, 2, 3, 4], "r2SCAN_relaxations_in_the_small_cell": 208, "r2SCAN_relaxations_in_the_main_cell": 13, "HSE06_relaxations": 1}, "host_crystal": {"lattice": "relaxed in r²SCAN", "primitive_cell_Å": ["4.1527 0.0000 0.0000", "0.0000 4.1527 0.0000", "0.0000 0.0000 5.9236"], "atoms_Å": ["In 0.0000 0.0000 0.0000", "Ga 2.0764 2.0764 2.9618", "As 0.0000 2.0764 1.5987", "As 2.0764 0.0000 4.3249"], "static_permittivity_in_r2SCAN_xx_yy_zz": [13.7, 13.7, 13.3], "supercells": {"small": {"atoms": 64, "nearest_image_Å": 11.7}, "main": {"atoms": 216, "nearest_image_Å": 17.6, "matrix": [[3, -3, 0], [3, 3, 0], [0, 0, 3]], "k_point": [0.23, -0.23, -0.25]}, "large": {"atoms": 408, "nearest_image_Å": 24.2}}}, "run_times": ["search of many r²SCAN relaxations, four at a time, in the small cell, 7 runs (64 atoms): 865 to 2,707 s each on 16 vCPUs (AMD EPYC).", "r²SCAN relaxation, in the main cell, 17 runs: 7 to 22 s each on one H100.", "HSE06 band edges, in the primitive cell (4 atoms): 13 s on 32 vCPUs (AMD EPYC).", "r²SCAN band edges, in the primitive cell, 2 runs (4 atoms): 5 to 14 s each on 32 vCPUs (AMD EPYC).", "HSE06 relaxation, in the main cell, 2 runs: 20 to 21 s each on one H100.", "r²SCAN single point, in the main cell on 2×2×2 k-points, 9 runs: 12 to 13 s each on one H100.", "r²SCAN single point, in the main cell: 6 s on one H100.", "r²SCAN relaxation, in the large cell, 2 runs: 15 to 21 s each on one H100."]}